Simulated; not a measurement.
{"formula": "Pd8SnTe2", "space_group": "Cm", "property": "plasma frequency and Fermi velocity", "method": {"name": "r²SCAN", "program": "The DFT code and BoltzTraP2 26.3.1", "known_error": "In our tests on 28 metals, its plasma frequencies missed the measured ones by 13% in the median and were mostly too high, most of all in the magnets Fe and FeSn, at 1.7 and 2.6 times the measured."}, "notes": ["BoltzTraP2 interpolated the bands from 823 irreducible k-points. The sums over the Fermi surface are at 300 K, without spin–orbit coupling. The plasma frequency is Drude's, unscreened. All electrons are taken to have one mean free path λ, which isn't calculated. Correlations that make electrons heavier are left out."], "values": {"plasma_frequency_eV": 3.33, "rms_fermi_velocity_1e5_m_per_s": 4.56, "resistivity_times_mean_free_path_1e-16_ohm_m2": 21.4, "lowest_plasma_frequency_eV": 2.49, "highest_plasma_frequency_eV": 3.98, "resistivity_times_mean_free_path_along_best_axis_1e-16_ohm_m2": 15.3, "resistivity_times_mean_free_path_along_worst_axis_1e-16_ohm_m2": 37.2}, "structure": {"cell": {"a": 7.67, "b": 12.926, "c": 4.514, "beta": 121.94}, "sites": [["Pd", "2a", 0, 0, 0], ["Pd", "2a", 0.2958, 0, 0.7547], ["Pd", "4b", 0.1488, 0.3812, 0.0313], ["Pd", "4b", 0.3414, 0.1594, 0.2234], ["Pd", "4b", 0.3641, 0.2967, 0.7376], ["Sn", "2a", 0.6046, 0, 0.4933], ["Te", "4b", 0.0646, 0.1603, 0.43]], "relaxed_in": "r²SCAN", "starting_structure": "a calculated one from the Alexandria database"}, "ground_state": {"method": "r²SCAN", "program": "dft", "energy_above_hull_meV_per_atom": 32, "magnetic_order": "none"}, "notes_on_the_results": {"notes": ["The plasma frequency is 3.98 eV at 19° from the normal to the ab plane, 3.34 at 19° from a and 2.49 along b, with a root mean square of 3.33. On their own k-mesh, these sums have 0.35 states per eV and atom at the Fermi level.", "The resistivity times λ is 15.3 × 10⁻¹⁶ Ω m² at 21° from the normal to the ab plane, 20.7 along [10−1] and 37.2 along b, with a harmonic mean of 21.4.", "The remaining notes are on the crystal's structure and ground state.", "Another structure of this formula, one from Alexandria in space group C2/m, lies 17 meV per atom below the crystal."]}, "run_times": {"this_property": ["r²SCAN single point with band energies, 5 runs (11 atoms, 250 k-points): from 37 s (bands at 118 k-points) to 90 s (bands at 823 k-points) on 16 vCPUs (Intel Xeon), summing to 5.1 min.", "BoltzTraP2, band interpolation and Boltzmann transport, 3 runs (11 atoms, 5 bands): from 4 s (118 irreducible k-points) to 4 s (823 irreducible k-points) on 4 vCPUs (AMD EPYC), summing to 12 s.", "Together these used 82 vCPU-minutes."]}}